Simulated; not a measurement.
{"formula": "HfZrBi", "space_group": "I4mm", "property": "orbital make-up of the electronic states", "method": {"name": "r²SCAN, with Löwdin's projections of the states", "program": "our DFT code", "known_error": "In our tests on 61 crystals, our DFT code and VASP agreed within 0.05 eV on a centre and 1 point on a share nine times in ten, but another choice of orbitals often changes a share by 10 to 60% of itself, and typically moves a centre by 0.1 eV, or by 0.3 for an early metal's d and 0.7 for a metal's p."}, "notes": ["Our DFT code projects the states on free atoms' orbitals, made orthogonal by Löwdin's method, and our own script averages over energy, so counts and shares are approximate.", "A shell's centre is the mean energy of the middle 80% of its filled states, over all its element's atoms, and its marks are the means around their 10% and 90% points. Its count includes its share of the bonds, so a formally empty shell has one too.", "Energies are from the Fermi level, and states are counted down to −17 eV. A shell may have gaps between its marks, so its centre is a mean and needn't be a level. Weight in a distant band can pull a mark far out, and the centre too.", "Densities of states are of both spins, and are converged to about 5%, except beside narrow peaks and in dips. Those at the Fermi level are averaged over about 0.1 eV, so beside a steep edge they take in its tail.", "The rest of the states lies in shells that aren't named, such as most elements' outer s, or in no orbital, as between the atoms. Most metals' empty p shells aren't projected on, so their neighbours' counts and shares take in part of that weight.", "These states are calculated without spin–orbit coupling, which would split Bi 6p and Hf 5d."], "caution": "The crystal's structure or ground state is in some doubt; see the notes after the results.", "structure": {"cell": {"a": 3.784, "c": 9.727}, "sites": [["Hf", "2a", 0, 0, 0], ["Zr", "2a", 0, 0, 0.3274], ["Bi", "2a", 0, 0, 0.6633]], "relaxed_in": "r²SCAN", "starting_structure": "a calculated one from the Alexandria database"}, "values": {"filled_shells": {"Hf 5d": {"electrons_per_atom": 3.0, "centre_eV": -1.99, "lower_mark_eV": -5.7, "upper_mark_eV": -0.6}, "Zr 4d": {"electrons_per_atom": 3.2, "centre_eV": -1.88, "lower_mark_eV": -5.0, "upper_mark_eV": -0.5}, "Bi 6s": {"electrons_per_atom": 1.6, "centre_eV": -11.91, "lower_mark_eV": -12.6, "upper_mark_eV": -8.8}, "Bi 6p": {"electrons_per_atom": 3.5, "centre_eV": -3.76, "lower_mark_eV": -5.6, "upper_mark_eV": -1.5}}, "states_at_the_fermi_level_per_eV_per_atom": 0.59, "mean_states_per_eV_per_atom_in_ranges_from_the_fermi_level": {"−1.5 to 0 eV": 0.81, "−0.3 to 0 eV": 0.47, "0 to 0.3 eV": 0.78, "0 to 1.5 eV": 0.91}, "shares_at_the_fermi_level_percent": {"Zr 4d": 51, "Hf 5d": 39, "Bi 6p": 2, "Bi 6s": 2, "the rest": 6}, "states_at_the_fermi_level_per_eV_per_atom_of_its_element": {"Hf 5d": 0.69, "Zr 4d": 0.9, "Bi 6s": 0.032, "Bi 6p": 0.036}}, "ground_state": {"method": "r²SCAN", "program": "our DFT code", "energy_above_hull_meV_per_atom": 61, "magnetic_order": "antiferromagnetic", "kind_of_order_is_decided_in_this_method": false}, "notes_on_the_results": {"notes": ["Within 1.5 eV of the Fermi level the density of states, per eV and atom and averaged over about 0.1 eV, is highest (1.93) at −1.25 eV. It stays above half of that from −1.88 to −0.98 eV, which reaches beyond those 1.5 eV. Within 1.5 eV of the Fermi level it is lowest (0.32) at −0.65 eV.", "The remaining notes are on the crystal's structure and ground state.", "The magnetic order is undecided, since the lowest states are too close to rank with confidence. DFT often gives a metal weak moments that the real one lacks, so this one's may not be real."]}, "run_times": {"this_property": ["Our DFT code, r²SCAN single point with density of states (6 atoms, 324 k-points, 2,023-point k-mesh for the density of states, spin-polarised): 21 s on 16 vCPUs (AMD EPYC)."]}}